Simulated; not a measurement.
{"formula": "NOClF4", "space_group": "I4cm", "property": "band gap under pressure", "method": {"name": "r²SCAN+rVV10, from cells of slightly less and more volume with the shape and atoms relaxed, at 0 K", "program": "dft", "known_error": "In our tests of r²SCAN on nine mostly stiff crystals without moments, the gap's dE/d ln V was on average 1.0 eV from the measured one and its dE/dP 7 meV per GPa, though a soft crystal's error per GPa can be many times that."}, "notes": ["Its molecules, chains or layers are only weakly bound to one another, so the modulus, and any slope per GPa, is rough.", "The remaining notes are on the crystal's structure and ground state.", "In a crystal of molecules, the gap in r²SCAN+rVV10 was typically 35 to 45% narrower than by G₀W₀ in our tests."], "values": {"gap_slope_with_pressure_meV_per_GPa": 87.1, "gap_slope_with_log_volume_eV": -2.04, "least_direct_gap_slope_with_log_volume_eV": -2.04, "hydrostatic_bulk_modulus_GPa": 23.5}, "structure": {"cell": {"a": 6.019, "c": 10.552}, "sites": [["N", "4a", 0, 0, 0], ["Cl", "4b", 0.5, 0, 0.1707], ["O", "4a", 0, 0, 0.3979], ["F", "8c", 0.1444, 0.6444, 0.287], ["F", "8c", 0.1591, 0.6591, 0.0449]], "relaxed_in": "r²SCAN+rVV10", "starting_structure": "a calculated one from the Materials Project"}, "ground_state": {"method": "r²SCAN+rVV10", "program": "dft", "energy_above_hull_meV_per_atom": 0, "band_gap_eV": 2.38, "magnetic_order": "none"}, "notes_on_the_results": {"notes": ["With 2% less and more volume (steps of 0.02 in ln V), and the shape and atoms relaxed, the pressure changes by +0.51 and −0.43 GPa, which is a bulk modulus of 23.5 GPa. Each 1% of volume changes a by 0.11% and c by 0.78%.", "The r²SCAN+rVV10 gap changes by +41 meV when squeezed and by −40 meV when stretched, so dE/d ln V is −2.04 eV and dE/dP is 87.1 meV per GPa.", "The gap stays direct, so the least direct gap has nearly the same slope."]}, "run_times": {"this_property": ["r²SCAN+rVV10 relaxation in a fixed cell, 5 runs (14 atoms, 200 k-points): from 7 s (1 step) to 16 s (6 steps) on 16 vCPUs (AMD EPYC), summing to 52 s.", "r²SCAN+rVV10 single point with band energies, 3 runs (14 atoms, 75 k-points, bands at 38 k-points): 11 to 13 s each on 4 vCPUs (AMD EPYC), summing to 35 s.", "Together these used 16 vCPU-minutes."]}}